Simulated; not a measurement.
{"formula": "TcO3F", "space_group": "P2_1/c", "property": "phonon spectrum", "method": {"name": "harmonic phonons by finite displacements in r²SCAN+rVV10", "program": "The DFT code for the forces and phonopy 4.13 for the interpolation, with our own scripts for the force constants and sums", "known_error": "In our tests of r²SCAN on insulators without moments, the highest optical frequency at Γ, without any longitudinal shift, was typically 1.3% from the measured one (91 crystals) and the entropy at 298 K 1.2% (62), with nine in ten within about 6 and 4%, but one soft polar mode was 30% too low."}, "notes": ["The force constants are from frozen waves at 8 distinct wavevectors, on a superlattice that is at least 9 Å across.", "The LO–TO splitting is from Born charges and ε∞ found by perturbation theory with r²SCAN.", "The optical frequencies at Γ are without the shift of the longitudinal modes.", "The sums over the modes are given whether or not the crystal survives to each temperature, and leave out anharmonicity and thermal expansion.", "An instability between the calculated wavevectors could be missed, as could a weak one to a uniform strain.", "The Debye temperature is that of a Debye spectrum with the same mean frequency, and can lie far from the usual one, which rests on the sound waves.", "The dispersion's lines are in the reciprocal axes of the conventional cell, and run from Γ up to the wave that doubles the primitive cell. A point with * is interpolated, which is least sure for the lowest branches, and can make a real mode imaginary. At ζ = 0 the longitudinal modes have their shift for that direction. On a superlattice under 10 Å across, a low mode with * can be off by half or more, as one was in our test of HfVGe. Here the interpolation may well make the lowest modes too soft.", "Wavevectors q are in the reciprocal axes of the conventional cell.", "The remaining notes are on the crystal's structure and ground state.", "The gap in r²SCAN+rVV10 is typically 20 to 30% too narrow, by our tests."], "caution": "Some of these results are doubtful; see the notes after them.", "values": {"has_imaginary_modes": false, "highest_frequency_cm-1": 1028, "optical_frequencies_at_gamma_cm-1": [49, 64, 88, 95, 96, 97, 112, 112, 141, 148, 160, 168, 168, 179, 184, 199, 220, 228, 236, 238, 248, 252, 257, 269, 285, 320, 337, 353, 362, 374, 375, 383, 385, 386, 393, 398, 400, 408, 412, 428, 435, 474, 493, 503, 511, 865, 870, 886, 930, 988, 994, 996, 997, 1010, 1014, 1016, 1019], "highest_longitudinal_frequency_at_gamma_cm-1": 1028, "frequencies_at_zone_boundary_cm-1": {"q = (0, 0, 1/2)": [35, 35, 40, 40, 70, 70, 101, 101, 108, 108, 131, 131, 149, 149, 163, 163, 182, 182, 217, 217, 235, 235, 242, 242, 250, 250, 299, 299, 322, 322, 358, 358, 374, 374, 384, 384, 395, 395, 397, 397, 410, 410, 431, 431, 497, 497, 518, 518, 867, 867, 935, 935, 991, 991, 1003, 1003, 1011, 1011, 1018, 1018], "q = (1/2, 0, 1/2)": [43, 43, 55, 55, 74, 74, 95, 95, 110, 110, 140, 140, 142, 142, 155, 155, 182, 182, 203, 203, 237, 237, 246, 246, 250, 250, 292, 292, 326, 326, 357, 357, 376, 376, 386, 386, 393, 393, 400, 400, 409, 409, 431, 431, 488, 488, 503, 503, 867, 867, 922, 922, 987, 987, 996, 996, 1019, 1019, 1022, 1022], "q = (1/2, 0, 0)": [45, 46, 46, 59, 66, 68, 85, 93, 97, 125, 126, 128, 152, 155, 159, 174, 177, 183, 196, 204, 223, 236, 240, 247, 256, 259, 274, 286, 324, 343, 354, 358, 374, 381, 385, 389, 390, 391, 396, 405, 406, 412, 429, 434, 481, 494, 494, 504, 866, 875, 917, 921, 985, 989, 996, 997, 1018, 1020, 1021, 1025], "q = (1/2, 1/2, 0)": [48, 48, 71, 71, 83, 83, 104, 104, 112, 112, 123, 123, 160, 160, 171, 171, 192, 192, 200, 200, 213, 213, 242, 242, 254, 254, 285, 285, 322, 322, 371, 371, 381, 381, 386, 386, 391, 391, 398, 398, 413, 413, 420, 420, 490, 490, 502, 502, 871, 871, 890, 890, 995, 995, 1003, 1003, 1016, 1016, 1020, 1020], "q = (0, 1/2, 1/2)": [57, 57, 74, 74, 75, 75, 107, 107, 113, 113, 141, 141, 142, 142, 179, 179, 193, 193, 204, 204, 223, 223, 232, 232, 257, 257, 271, 271, 322, 322, 374, 374, 377, 377, 390, 390, 390, 390, 399, 399, 414, 414, 419, 419, 494, 494, 497, 497, 875, 875, 897, 897, 991, 991, 1007, 1007, 1016, 1016, 1018, 1018], "q = (1/2, 1/2, 1/2)": [58, 58, 60, 60, 77, 77, 106, 106, 115, 115, 133, 133, 137, 137, 180, 180, 196, 196, 196, 196, 222, 222, 236, 236, 260, 260, 273, 273, 324, 324, 373, 373, 379, 379, 389, 389, 394, 394, 395, 395, 413, 413, 420, 420, 492, 492, 499, 499, 880, 880, 882, 882, 996, 996, 1003, 1003, 1016, 1016, 1019, 1019], "q = (0, 1/2, 0)": [60, 60, 68, 68, 78, 78, 108, 108, 116, 116, 129, 129, 161, 161, 175, 175, 190, 190, 199, 199, 210, 210, 244, 244, 250, 250, 286, 286, 321, 321, 370, 370, 383, 383, 388, 388, 389, 389, 397, 397, 413, 413, 420, 420, 493, 493, 499, 499, 873, 873, 899, 899, 991, 991, 1008, 1008, 1014, 1014, 1020, 1020]}, "dispersion_cm-1": {"(ζ, 0, 0)": {"ζ = 0": [0, 0, 0, 49, 64, 88, 95, 97, 99, 112, 112, 141, 148, 160, 168, 168, 179, 184, 199, 221, 228, 236, 238, 248, 252, 257, 269, 286, 320, 344, 353, 362, 375, 375, 383, 385, 390, 396, 398, 400, 408, 412, 428, 435, 481, 493, 503, 511, 865, 870, 919, 930, 988, 996, 997, 999, 1013, 1016, 1019, 1028], "ζ = 1/4*": [25, 31, 35, 51, 63, 78, 90, 95, 100, 115, 119, 138, 151, 156, 162, 176, 176, 180, 198, 214, 225, 236, 239, 249, 254, 257, 272, 286, 322, 343, 354, 360, 374, 378, 384, 386, 391, 394, 395, 403, 407, 412, 428, 435, 481, 493, 499, 507, 865, 872, 920, 923, 989, 989, 997, 998, 1016, 1018, 1020, 1027], "ζ = 1/2": [45, 46, 46, 59, 66, 68, 85, 93, 97, 125, 126, 128, 152, 155, 159, 174, 177, 183, 196, 204, 223, 236, 240, 247, 256, 259, 274, 286, 324, 343, 354, 358, 374, 381, 385, 389, 390, 391, 396, 405, 406, 412, 429, 434, 481, 494, 494, 504, 866, 875, 917, 921, 985, 989, 996, 997, 1018, 1020, 1021, 1025]}, "(0, ζ, 0)": {"ζ = 0": [0, 0, 0, 49, 64, 88, 95, 96, 97, 112, 118, 141, 148, 168, 168, 172, 179, 184, 199, 220, 228, 236, 238, 248, 252, 257, 284, 285, 321, 337, 353, 372, 375, 375, 383, 385, 386, 393, 398, 400, 408, 412, 428, 435, 474, 493, 503, 523, 865, 886, 902, 930, 988, 994, 996, 1010, 1013, 1016, 1019, 1024], "ζ = 1/4*": [33, 41, 51, 64, 69, 83, 104, 105, 106, 115, 120, 137, 158, 167, 167, 176, 179, 183, 195, 211, 217, 231, 242, 247, 249, 252, 284, 289, 316, 333, 359, 372, 378, 378, 386, 387, 387, 394, 397, 402, 406, 413, 424, 430, 481, 494, 501, 512, 868, 881, 899, 916, 990, 990, 1002, 1012, 1013, 1016, 1017, 1023], "ζ = 1/2": [60, 60, 68, 68, 78, 78, 108, 108, 116, 116, 129, 129, 161, 161, 175, 175, 190, 190, 199, 199, 210, 210, 244, 244, 250, 250, 286, 286, 321, 321, 370, 370, 383, 383, 388, 388, 389, 389, 397, 397, 413, 413, 420, 420, 493, 493, 499, 499, 873, 873, 899, 899, 991, 991, 1008, 1008, 1014, 1014, 1020, 1020]}, "(0, 0, ζ)": {"ζ = 0": [0, 0, 0, 49, 64, 88, 95, 97, 112, 112, 113, 147, 148, 160, 168, 168, 179, 184, 199, 226, 228, 236, 246, 248, 252, 257, 269, 305, 320, 337, 353, 362, 375, 375, 383, 385, 387, 394, 398, 400, 408, 412, 428, 435, 493, 503, 511, 523, 865, 870, 930, 940, 988, 996, 997, 1006, 1010, 1013, 1016, 1019], "ζ = 1/4*": [20, 20, 38, 47, 56, 86, 98, 98, 110, 110, 117, 147, 152, 153, 155, 172, 180, 184, 206, 224, 229, 237, 242, 247, 249, 254, 282, 305, 320, 331, 355, 361, 374, 375, 383, 385, 390, 395, 398, 399, 408, 412, 429, 434, 494, 500, 514, 521, 866, 869, 932, 939, 989, 993, 1000, 1005, 1010, 1013, 1016, 1018], "ζ = 1/2": [35, 35, 40, 40, 70, 70, 101, 101, 108, 108, 131, 131, 149, 149, 163, 163, 182, 182, 217, 217, 235, 235, 242, 242, 250, 250, 299, 299, 322, 322, 358, 358, 374, 374, 384, 384, 395, 395, 397, 397, 410, 410, 431, 431, 497, 497, 518, 518, 867, 867, 935, 935, 991, 991, 1003, 1003, 1011, 1011, 1018, 1018]}}, "density_of_states": {"bin_width_cm-1": 100, "percent_of_modes": [11, 20, 16, 19, 12, 2, 0, 0, 5, 6, 9]}, "mean_frequency_cm-1": 404, "mean_frequency_by_element_cm-1": {"Tc": 289, "O": 465, "F": 336}, "debye_temperature_of_the_mean_frequency_K": 775, "widest_gap_cm-1": 324, "branch_groups": [{"branches": 26, "range_cm-1": [0, 260], "kinetic_energy_percent": {"O": 54, "Tc": 31, "F": 15}}, {"branches": 2, "range_cm-1": [269, 305], "kinetic_energy_percent": {"F": 66, "O": 24}}, {"branches": 2, "range_cm-1": [315, 344], "kinetic_energy_percent": {"F": 65, "O": 26}}, {"branches": 14, "range_cm-1": [353, 436], "kinetic_energy_percent": {"O": 73, "F": 17}}, {"branches": 4, "range_cm-1": [474, 540], "kinetic_energy_percent": {"F": 77, "Tc": 15}}, {"branches": 4, "range_cm-1": [864, 962], "kinetic_energy_percent": {"O": 85, "Tc": 14}}, {"branches": 8, "range_cm-1": [985, 1028], "kinetic_energy_percent": {"O": 86, "Tc": 13}}], "zero_point_energy_meV_per_atom": 75.1, "vibrational_free_energy_meV_per_atom": {"50 K": 75, "100 K": 73, "200 K": 62, "298 K": 44, "600 K": -46, "1000 K": -218}, "vibrational_entropy_J_per_K_mol_atoms": {"50 K": 2.2, "100 K": 6.3, "200 K": 14.4, "298 K": 20.9, "600 K": 35.2, "1000 K": 47.1}, "isochoric_heat_capacity_J_per_K_mol_atoms": {"50 K": 3.8, "100 K": 8.5, "200 K": 14.8, "298 K": 18.1, "600 K": 22.4, "1000 K": 23.9}, "isochoric_specific_heat_at_298_K_J_per_g_K": 0.549, "mean_on_site_force_constant_N_per_m": {"Tc": 997, "O": 311, "F": 146}, "rms_displacement_along_one_axis_at_298_K_Å": null, "rms_displacement_along_one_axis_at_0_K_Å": null, "rms_displacement_by_axis_at_298_K_Å": null}, "structure": {"cell": {"a": 5.683, "b": 4.994, "c": 9.182, "beta": 93.9}, "sites": [["Tc", "4e", 0.1785, 0.0761, 0.3603], ["O", "4e", 0.0408, 0.215, 0.2049], ["O", "4e", 0.2923, 0.1607, 0.9512], ["O", "4e", 0.4092, 0.5928, 0.8053], ["F", "4e", 0.1579, 0.6388, 0.0455]], "relaxed_in": "r²SCAN+rVV10", "starting_structure": "a measured one from the Crystallography Open Database"}, "ground_state": {"method": "r²SCAN+rVV10", "program": "dft", "energy_above_hull_meV_per_atom": 0, "magnetic_order": "none"}, "notes_on_the_results": {"notes": ["No mode is imaginary at the wavevectors that were calculated. Between them the interpolation dips to 8i cm⁻¹ in a few modes, which is probably its own error. Calculated directly at q = (1/8, 0, 1/8), where it gave 8i, the lowest mode is 15 cm⁻¹.", "The zone's boundary is listed only where a wave doubles the cell. The softest mode there has 62% of its kinetic energy on Tc and 30% on O.", "The displacements are unsettled and may be far off, and the sums at 50 to 200 K are less sure than the rest, since they rest on the longest waves, which the interpolation makes too soft."]}, "run_times": {"this_property": ["r²SCAN+rVV10 single point (20 atoms, 64 k-points): 21 s on 4 vCPUs (AMD EPYC).", "r²SCAN+rVV10 single point, 154 runs: from 7 s (20 atoms, 64 k-points) to 2.0 min (160 atoms, 12 k-points) on 16 vCPUs (AMD EPYC), summing to 69 min.", "r²SCAN DFPT permittivity and Born charges with their ground state (20 atoms, 60 k-points, further k-points of its own for the field's response): 14 s on 16 vCPUs (AMD EPYC).", "phonopy, phonon spectrum and thermal properties from given force constants (20 atoms): 6 s on 4 vCPUs (AMD EPYC).", "phonopy, phonon density of states from given force constants (20 atoms): 3 s on 4 vCPUs (AMD EPYC).", "phonopy, phonon dispersion from given force constants (20 atoms): 2 s on 4 vCPUs (AMD EPYC).", "Together these used 19 vCPU-hours."]}}